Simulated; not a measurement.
{"material": "P6₃/mmc Ti(0001) on Pa-3 CuS₂(110)", "family": "joints between two conductors", "design": {"substrate": "CuS2", "film": "Ti", "fit": 1}, "method": "One abrupt interface between two stoichiometric slabs in vacuum, at 0 K, with the film strained to the substrate. Indices are on the axes of each space group's standard setting. Each crystal was relaxed beforehand in r²SCAN+rVV10 in VASP. The learned potential PET-MAD ranked its faces and endings, and with D3 chose the arrangement, and but for magnetic metals and some other magnets set the film's thinning and inner displacements and each slab's far face, which DFT holds as they are. r²SCAN+rVV10 in our DFT code (PAW, 480 eV, dipole correction) relaxed up to 6 Å on each side of the interface, and the same atoms of each slab alone, for up to three pairs of endings. The values are those of the pair with the highest work of separation less the cost of its two cuts, which is the potential's less what the bare slabs gain in DFT.", "check_against_measurements": {"summary": "The works were compared with published values for 30 pairs. The 6 pairs of solid elements, whose values rest on estimated surface energies, were 0.27 J/m² off (root mean square), but the 24 of a metal on a carbide, nitride or boride, mostly measured as liquid drops and then raised by 28% (the median by which the solid metals' calculated surface energies exceed their liquids' measured surface tensions), were 1.3 J/m² too high on average, and their differences hardly beat predicting none (1.15 against 1.26 J/m²). The work functions of 41 faces, nearly all of elements, were 0.31 eV off, and 0.11 eV too low on average. Works between other compounds, and the distance, are unchecked. About a fifth of the library was added after this comparison: most of its magnets, ordered alloys and semimetals, every crystal of over 24 atoms, and those with Pr, Nd or a noble gas.", "properties": {"work of separation": {"bar": "missed, with an error in a change of 1.18 J/m², against a bar of 0.45 and 1.44 for predicting no change", "least_change_taken_as_resolved": "1.45 J/m²"}, "contact potential": {"bar": "missed, with an error in a change of 0.41 eV, against a bar of 0.30 and 0.82 for predicting no change", "least_change_taken_as_resolved": "0.45 eV"}}}, "warnings": ["Nothing tests how far the two crystals would react in time, or whether this interface could be grown. Other faces, endings or oxygen contents can give very different values."], "caution": "Some of these results are doubtful; see the notes after them.", "substrate": {"formula": "CuS2", "space_group": "Pa-3", "lattice_lengths_A": [5.761, 5.761, 5.761], "face": "(110)", "cells_in_the_ending": 1, "outer_planes_before_relaxing": "S, Cu₂S₂ at 0.8 Å, S at 1.6 Å, S at 2.0 Å", "on_the_relaxed_bare_face": "each element's outermost atom lies at a depth of 0.0 Å for S and 1.1 Å for Cu", "bare_work_function_eV": 5.44}, "film": {"formula": "Ti", "space_group": "P6_3/mmc", "lattice_lengths_A": [2.93, 2.93, 4.638], "face": "(0001)", "cells_in_the_ending": 1, "outer_planes_before_relaxing": "Ti, Ti at 2.3 Å", "note": "The lattice lengths are the unstrained crystal's, and the bare levels the strained film's.", "bare_work_function_eV": 4.82}, "fit": "20 cells of Ti(0001) on 3 of CuS₂(110), with [10-10] along [1-11], in 140.8 Å² and 208 atoms; the film is strained by −1.7% and −3.7% in the plane and +1.7% along its normal", "values": {"work_of_separation_J_per_m2": 4.86, "shortest_distance_across_A": 2.28, "contact_potential_eV": -0.63}, "standard_errors": {}, "definitions": {"work_of_separation_J_per_m2": "The energy to part the interface into two relaxed slabs, with the film still strained.", "shortest_distance_across_A": "The shortest distance between an atom of the substrate and one of the film.", "contact_potential_eV": "The film's work function less the substrate's, on the bare faces that join."}, "search": ["the learned potential PET-MAD, with D3's dispersion, relaxed 32 placings, and has a work of separation of 5.17 J/m² for this one", "CuS₂ ends, before relaxing and in one cell of its face, in S, Cu₂S₂ at 0.8 Å, S at 1.6 Å, S at 2.0 Å", "Ti ends, before relaxing and in one cell of its face, in Ti, Ti at 2.3 Å"], "other_endings": [], "bonding": "shortest distance across 2.28 Å (Ti–S, the film's atom first); contacts within 1.17 times their covalent radii and 0.7 Å of both atoms' shortest: Ti–S 29.8 per nm² at 2.28–3.00 Å, Ti–Cu 5.0 per nm² at 2.83–3.03 Å", "structure": {"cell_A": [[5.761, 8.147, 0.0], [-11.521, 8.147, 0.0], [0.0, 0.0, 38.4]], "symbols": "S Cu Cu S S S S Cu Cu S S S S Cu Cu S S S S Cu Cu S S S S Cu Cu S S S S Cu Cu S S S S Cu Cu S S S S Cu Cu S S S S Cu Cu S S S S Cu Cu S S S S Cu Cu S S S S Cu Cu S S S S Cu Cu S S S S Cu Cu S S S S Cu Cu S S S S Cu Cu S S S S Cu Cu S S S S Cu Cu S S S Ti Ti Ti Ti Ti Ti Ti Ti Ti Ti Ti Ti Ti Ti Ti Ti Ti Ti Ti Ti Ti Ti Ti Ti Ti Ti Ti Ti Ti Ti Ti Ti Ti Ti Ti Ti Ti Ti Ti Ti Ti Ti Ti Ti Ti Ti Ti Ti Ti Ti Ti Ti Ti Ti Ti Ti Ti Ti Ti Ti Ti Ti Ti Ti Ti Ti Ti Ti Ti Ti Ti Ti Ti Ti Ti Ti Ti Ti Ti Ti Ti Ti Ti Ti Ti Ti Ti Ti Ti Ti Ti Ti Ti Ti Ti Ti Ti Ti Ti Ti", "substrate_atoms": 108, "positions_from_the_learned_potential_A": [[-6.59, 6.2, 7.68], [-2.84, 10.26, 9.01], [-8.57, 6.08, 8.84], [-0.66, 9.43, 8.59], [-5.09, 10.95, 8.57], [-5.21, 14.32, 9.18], [-2.23, 12.26, 9.8], [-5.8, 8.14, 10.56], [-5.67, 12.26, 10.55], [-3.52, 8.92, 10.67], [-8.05, 7.31, 10.69], [-3.45, 12.24, 11.45], [-0.59, 10.19, 11.78], [-2.87, 14.25, 12.66], [-2.89, 10.2, 12.63], [-6.32, 5.26, 12.61], [-5.18, 15.08, 12.62], [-5.18, 10.18, 13.44], [-2.3, 8.15, 13.83], [-5.74, 12.21, 14.67], [-5.81, 8.15, 14.67], [-3.47, 13.02, 14.59], [-2.23, 11.41, 14.63], [-3.53, 8.19, 15.45], [-6.4, 6.08, 15.92], [-2.85, 10.14, 16.41], [-8.67, 6.23, 16.32], [-0.63, 9.31, 16.77], [-5.02, 10.96, 16.87], [-4.99, 14.21, 17.36], [-1.63, 11.41, 19.21], [-5.83, 8.01, 18.52], [-5.88, 12.24, 18.69], [-4.84, 9.51, 19.92], [-7.33, 6.81, 19.85], [-4.45, 13.53, 20.05], [-6.59, 14.35, 7.68], [-8.6, 10.26, 9.01], [2.95, 6.08, 8.84], [-6.42, 9.43, 8.59], [0.67, 2.8, 8.57], [0.55, 6.17, 9.18], [-7.99, 12.26, 9.8], [5.72, 8.14, 10.56], [0.09, 4.11, 10.55], [-9.28, 8.92, 10.67], [3.47, 7.31, 10.69], [2.31, 4.09, 11.45], [-6.35, 10.19, 11.78], [2.89, 6.1, 12.66], [-8.65, 10.2, 12.63], [-6.32, 13.41, 12.61], [0.58, 6.94, 12.62], [0.58, 2.04, 13.44], [-8.06, 8.15, 13.83], [0.0, 4.08, 14.73], [-0.02, 0.02, 14.64], [2.29, 4.87, 14.6], [-8.0, 11.4, 14.58], [-9.23, 8.28, 15.5], [-6.32, 14.25, 15.8], [-8.52, 10.32, 16.58], [2.86, 5.87, 16.59], [-6.35, 9.36, 16.76], [0.67, 2.9, 16.73], [0.55, 6.12, 17.63], [-8.04, 12.12, 18.04], [-11.17, 8.08, 18.27], [0.48, 4.11, 18.82], [-9.71, 9.29, 19.55], [4.47, 7.6, 19.72], [1.93, 5.9, 20.04], [-0.83, 6.2, 7.68], [-2.84, 2.11, 9.01], [-2.81, 6.08, 8.84], [-0.66, 1.28, 8.59], [0.67, 10.95, 8.57], [-5.21, 6.17, 9.18], [-2.23, 4.12, 9.8], [-0.04, 8.14, 10.56], [-5.67, 4.11, 10.55], [2.24, 8.92, 10.67], [-2.29, 7.31, 10.69], [-3.45, 4.09, 11.45], [-0.59, 2.04, 11.78], [-2.87, 6.1, 12.66], [-2.89, 2.05, 12.63], [-0.56, 5.26, 12.61], [-5.18, 6.94, 12.62], [0.58, 10.18, 13.44], [3.46, 8.15, 13.83], [0.01, 12.2, 14.69], [-0.05, 8.09, 14.71], [-3.5, 4.87, 14.59], [-2.25, 3.27, 14.61], [2.28, 7.99, 15.51], [-0.73, 6.05, 15.99], [2.88, 10.02, 16.28], [-2.99, 6.2, 16.35], [-0.61, 1.28, 16.72], [0.75, 10.87, 16.67], [-5.01, 6.15, 17.48], [-1.12, 2.79, 19.65], [-0.1, 8.07, 18.7], [-5.49, 4.12, 18.32], [1.48, 9.38, 19.83], [-2.14, 7.73, 19.76], [-3.96, 4.48, 20.0], [-3.53, 8.51, 30.72], [-4.47, 7.18, 28.51], [-3.54, 8.5, 26.12], [-4.41, 7.38, 23.88], [-3.3, 8.84, 21.55], [-6.12, 7.29, 30.72], [-7.06, 5.96, 28.51], [-6.13, 7.27, 26.12], [-6.88, 6.02, 23.69], [-5.79, 7.63, 21.43], [-0.65, 12.58, 30.72], [-1.59, 11.26, 28.51], [-0.66, 12.57, 26.12], [-1.58, 11.32, 23.18], [-6.33, 4.68, 20.88], [-3.24, 11.36, 30.72], [-4.18, 10.03, 28.51], [-3.25, 11.35, 26.12], [-4.21, 10.16, 23.72], [-3.39, 11.47, 20.83], [-5.83, 10.14, 30.72], [-6.77, 8.81, 28.51], [-5.84, 10.13, 26.12], [-6.85, 8.83, 23.77], [-6.19, 10.36, 21.61], [-8.42, 8.92, 30.72], [-9.36, 7.59, 28.51], [-8.44, 8.9, 26.12], [-9.38, 7.72, 23.68], [-8.29, 8.74, 21.3], [-2.95, 14.21, 30.72], [-3.89, 12.88, 28.51], [-2.96, 14.2, 26.12], [-3.9, 12.86, 23.79], [-2.85, 14.1, 21.69], [-5.54, 12.99, 30.72], [-6.48, 11.66, 28.51], [-5.56, 12.98, 26.12], [-6.53, 11.73, 24.02], [-5.94, 12.79, 21.67], [-8.13, 11.77, 30.72], [-9.08, 10.44, 28.51], [-8.15, 11.75, 26.12], [-8.97, 10.65, 23.27], [-8.46, 11.74, 20.29], [0.79, 2.4, 30.72], [-0.15, 1.07, 28.51], [0.78, 2.39, 26.12], [-0.19, 0.98, 23.54], [0.6, 2.32, 21.25], [-5.25, 15.84, 30.72], [-6.2, 14.51, 28.51], [-5.27, 15.83, 26.12], [-6.08, 14.57, 23.71], [-5.18, 15.71, 21.14], [3.67, 6.47, 30.72], [2.73, 5.15, 28.51], [3.66, 6.46, 26.12], [2.79, 5.17, 23.84], [3.68, 6.35, 21.55], [1.08, 5.25, 30.72], [0.14, 3.92, 28.51], [1.07, 5.24, 26.12], [0.04, 3.74, 23.83], [0.92, 4.89, 21.79], [-1.51, 4.03, 30.72], [-2.45, 2.7, 28.51], [-1.52, 4.02, 26.12], [-2.51, 2.63, 23.71], [-1.83, 4.07, 21.41], [3.96, 9.32, 30.72], [3.02, 8.0, 28.51], [3.95, 9.31, 26.12], [3.01, 8.01, 23.73], [3.73, 9.27, 21.2], [1.37, 8.1, 30.72], [0.43, 6.77, 28.51], [1.36, 8.09, 26.12], [0.47, 6.68, 23.9], [1.31, 7.79, 21.54], [-1.22, 6.88, 30.72], [-2.16, 5.55, 28.51], [-1.24, 6.87, 26.12], [-2.15, 5.5, 23.8], [-1.09, 6.8, 21.61], [-3.81, 5.66, 30.72], [-4.75, 4.33, 28.51], [-3.83, 5.64, 26.12], [-4.77, 4.36, 23.8], [-3.79, 6.08, 21.66], [1.66, 10.95, 30.72], [0.72, 9.63, 28.51], [1.64, 10.94, 26.12], [0.63, 9.55, 23.75], [1.38, 10.98, 21.63], [-0.93, 9.73, 30.72], [-1.87, 8.4, 28.51], [-0.95, 9.72, 26.12], [-1.83, 8.42, 23.74], [-0.87, 9.74, 20.78]], "relaxed_positions_A": [[-6.59, 6.2, 7.68], [-2.84, 10.26, 9.01], [-8.57, 6.08, 8.84], [-0.66, 9.43, 8.59], [-5.09, 10.95, 8.57], [-5.21, 14.32, 9.18], [-2.23, 12.26, 9.8], [-5.8, 8.14, 10.56], [-5.67, 12.26, 10.55], [-3.52, 8.92, 10.67], [-8.05, 7.31, 10.69], [-3.45, 12.24, 11.45], [-0.59, 10.19, 11.78], [-2.87, 14.25, 12.66], [-2.89, 10.2, 12.63], [-6.32, 5.26, 12.61], [-5.18, 15.08, 12.62], [-5.18, 10.18, 13.44], [-2.3, 8.15, 13.83], [-5.73, 12.21, 14.69], [-5.79, 8.14, 14.65], [-3.46, 13.02, 14.59], [-2.23, 11.4, 14.63], [-3.53, 8.18, 15.44], [-6.4, 6.06, 15.92], [-2.82, 10.12, 16.44], [-8.66, 6.21, 16.37], [-0.62, 9.28, 16.78], [-5.0, 10.95, 16.89], [-4.97, 14.23, 17.39], [-1.63, 11.36, 19.29], [-5.78, 7.99, 18.51], [-5.89, 12.1, 18.82], [-4.89, 9.5, 19.94], [-7.29, 6.8, 19.87], [-4.43, 13.48, 20.07], [-6.59, 14.35, 7.68], [-8.6, 10.26, 9.01], [2.95, 6.08, 8.84], [-6.42, 9.43, 8.59], [0.67, 2.8, 8.57], [0.55, 6.17, 9.18], [-7.99, 12.26, 9.8], [5.72, 8.14, 10.56], [0.09, 4.11, 10.55], [-9.28, 8.92, 10.67], [3.47, 7.31, 10.69], [2.31, 4.09, 11.45], [-6.35, 10.19, 11.78], [2.89, 6.1, 12.66], [-8.65, 10.2, 12.63], [-6.32, 13.41, 12.61], [0.58, 6.94, 12.62], [0.58, 2.04, 13.44], [-8.06, 8.15, 13.83], [0.01, 4.09, 14.74], [-0.02, 0.01, 14.64], [2.3, 4.88, 14.61], [-8.0, 11.4, 14.56], [-9.22, 8.27, 15.5], [-6.31, 14.25, 15.84], [-8.53, 10.28, 16.58], [2.88, 5.9, 16.62], [-6.32, 9.34, 16.77], [0.66, 2.88, 16.75], [0.56, 6.11, 17.67], [-8.01, 12.08, 18.01], [-11.1, 8.12, 18.29], [0.39, 4.11, 18.86], [-9.66, 9.33, 19.58], [4.51, 7.57, 19.74], [2.05, 5.84, 20.05], [-0.83, 6.2, 7.68], [-2.84, 2.11, 9.01], [-2.81, 6.08, 8.84], [-0.66, 1.28, 8.59], [0.67, 10.95, 8.57], [-5.21, 6.17, 9.18], [-2.23, 4.12, 9.8], [-0.04, 8.14, 10.56], [-5.67, 4.11, 10.55], [2.24, 8.92, 10.67], [-2.29, 7.31, 10.69], [-3.45, 4.09, 11.45], [-0.59, 2.04, 11.78], [-2.87, 6.1, 12.66], [-2.89, 2.05, 12.63], [-0.56, 5.26, 12.61], [-5.18, 6.94, 12.62], [0.58, 10.18, 13.44], [3.46, 8.15, 13.83], [0.01, 12.19, 14.69], [-0.02, 8.07, 14.71], [-3.49, 4.87, 14.59], [-2.25, 3.25, 14.62], [2.29, 8.0, 15.5], [-0.73, 6.03, 16.02], [2.91, 10.02, 16.37], [-2.99, 6.18, 16.41], [-0.6, 1.25, 16.71], [0.76, 10.85, 16.68], [-5.02, 6.1, 17.49], [-1.19, 2.77, 19.65], [-0.12, 8.07, 18.73], [-5.51, 4.06, 18.36], [1.45, 9.35, 19.83], [-2.15, 7.65, 19.75], [-3.99, 4.51, 20.01], [-3.52, 8.53, 30.77], [-4.47, 7.2, 28.56], [-3.54, 8.52, 26.17], [-4.41, 7.39, 23.92], [-3.31, 8.78, 21.52], [-6.12, 7.31, 30.77], [-7.06, 5.98, 28.56], [-6.13, 7.29, 26.17], [-6.9, 6.05, 23.77], [-5.81, 7.6, 21.51], [-0.64, 12.6, 30.77], [-1.58, 11.28, 28.56], [-0.66, 12.59, 26.17], [-1.59, 11.36, 23.33], [-6.37, 4.6, 20.99], [-3.24, 11.38, 30.77], [-4.18, 10.05, 28.56], [-3.25, 11.37, 26.17], [-4.19, 10.15, 23.7], [-3.38, 11.44, 20.92], [-5.83, 10.16, 30.77], [-6.77, 8.83, 28.56], [-5.84, 10.15, 26.17], [-6.87, 8.85, 23.84], [-6.2, 10.37, 21.68], [-8.42, 8.94, 30.77], [-9.36, 7.61, 28.56], [-8.44, 8.92, 26.17], [-9.42, 7.75, 23.71], [-8.28, 8.73, 21.36], [-2.95, 14.23, 30.77], [-3.89, 12.9, 28.56], [-2.96, 14.22, 26.17], [-3.94, 12.84, 23.81], [-2.85, 14.12, 21.73], [-5.54, 13.01, 30.77], [-6.48, 11.68, 28.56], [-5.55, 13.0, 26.17], [-6.51, 11.76, 24.06], [-5.94, 12.82, 21.69], [-8.13, 11.79, 30.77], [-9.07, 10.46, 28.56], [-8.15, 11.77, 26.17], [-8.97, 10.67, 23.33], [-8.49, 11.68, 20.23], [0.8, 2.42, 30.77], [-0.14, 1.09, 28.56], [0.78, 2.41, 26.17], [-0.24, 0.95, 23.56], [0.58, 2.33, 21.31], [-5.25, 15.86, 30.77], [-6.19, 14.53, 28.56], [-5.27, 15.85, 26.17], [-6.07, 14.6, 23.76], [-5.15, 15.71, 21.2], [3.68, 6.49, 30.77], [2.74, 5.17, 28.56], [3.66, 6.48, 26.17], [2.78, 5.2, 23.95], [3.72, 6.39, 21.64], [1.08, 5.27, 30.77], [0.14, 3.94, 28.56], [1.07, 5.26, 26.17], [0.05, 3.75, 23.85], [0.92, 4.89, 21.8], [-1.51, 4.05, 30.77], [-2.45, 2.72, 28.56], [-1.52, 4.04, 26.17], [-2.46, 2.63, 23.72], [-1.8, 4.07, 21.44], [3.96, 9.34, 30.77], [3.02, 8.02, 28.56], [3.95, 9.33, 26.17], [2.99, 8.05, 23.79], [3.77, 9.24, 21.24], [1.37, 8.12, 30.77], [0.43, 6.79, 28.56], [1.36, 8.11, 26.17], [0.45, 6.69, 23.92], [1.36, 7.75, 21.54], [-1.22, 6.9, 30.77], [-2.16, 5.57, 28.56], [-1.23, 6.89, 26.17], [-2.15, 5.49, 23.84], [-1.09, 6.81, 21.62], [-3.81, 5.68, 30.77], [-4.75, 4.35, 28.56], [-3.83, 5.66, 26.17], [-4.78, 4.4, 23.8], [-3.77, 6.06, 21.7], [1.66, 10.97, 30.77], [0.72, 9.65, 28.56], [1.65, 10.96, 26.17], [0.61, 9.52, 23.76], [1.42, 10.95, 21.64], [-0.93, 9.75, 30.77], [-1.87, 8.42, 28.56], [-0.95, 9.74, 26.17], [-1.84, 8.41, 23.76], [-0.91, 9.78, 20.97]], "largest_force_eV_per_A": 0.069}, "notes_on_the_results": {"warnings": ["The joined cell has rearranged, moving an atom of S in CuS₂ by 2.5 Å and an atom of Ti in Ti by 1.3 Å, and another search could end elsewhere.", "The crystals have begun to react or mix, and the values include that. These atoms have lost at least half of their shortest bonds to their own crystal, and are bonded to the other: 12 S of CuS₂ (from S to Ti)."]}, "run_times": ["structure search with the learned potential PET-MAD and D3 (208 atoms): 485 s on 16 vCPUs (AMD EPYC).", "r²SCAN+rVV10 relaxation of a slab in our DFT code, 3 runs (100 to 208 atoms): 61 to 1,469 s each on 16 vCPUs (AMD EPYC, Intel Xeon).", "r²SCAN+rVV10 single point of a slab in our DFT code (208 atoms): 528 s on 60 vCPUs (Intel Xeon).", "r²SCAN+rVV10 single point of a slab in our DFT code, 2 runs (100 to 108 atoms): 119 to 158 s each on 16 vCPUs (AMD EPYC, Intel Xeon)."]}